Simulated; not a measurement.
{"formula": "BaZn(BO3)F", "space_group": "P-6", "property": "point defect", "of": {"defect": "K on Ba's site"}, "method": {"name": "DD-RSH-CAM supercell at one k-point, with the atoms held where r²SCAN left them after a search in PBEsol, and corrected for its size", "program": "VASP 6.6.1, with our DFT code for the band gap and the permittivities, and pydefect 0.10.1 for the correction", "known_error": "Four deep acceptors' levels were 0.4 to 1.2 eV deeper than measured."}, "notes": ["Charges from +1 to −1 were calculated, in a supercell of 56 atoms whose images lie 10.0 Å apart. There, at one mean-value k-point, away from Γ, VASP relaxed eight defect structures with PBEsol, and then, with r²SCAN, the best at each charge that the defect held. A relaxation stops, often at its first step in the second functional, once it is predicted to gain under 4 meV more in the first or 8 meV in the second, and that gain is counted. One that runs out of steps may have up to 50 meV left. The size correction (after Kumagai and Oba) uses a static permittivity of 8.9 to 11.7 by axis.", "Only the nearest neighbours are listed, so longer bonds may be left out.", "In our tests on nine oxides of Zn, Cd or main-group metals, DD-RSH-CAM's gap was always wider than the measured one, by 0.7 eV on average. So this gap may be too wide, and levels may lie nearer one edge or both than is given.", "The remaining notes are on the crystal's structure and ground state.", "The gap in r²SCAN is typically 20 to 30% too narrow, by our tests."], "caution": "Some of these results are doubtful; see the notes after them.", "structure": {"cell": {"a": 5.062, "c": 4.294}, "sites": [["Ba", "1a", 0, 0, 0], ["Zn", "1d", "1/3", "2/3", 0.5], ["B", "1f", "2/3", "1/3", 0.5], ["O", "3k", 0.3837, 0.074, 0.5], ["F", "1c", "1/3", "2/3", 0]], "relaxed_in": "r²SCAN", "starting_structure": "a measured one from the Crystallography Open Database"}, "values": {"host_band_gap_eV": 7.75, "stable_charges": [0, -1], "further_charges_may_be_stable": true, "transition_levels": [{"charges": "0/-1", "above_valence_band_eV": 1.97, "below_conduction_band_eV": 5.78}]}, "ground_state": {"method": "r²SCAN", "program": "our DFT code", "energy_above_hull_meV_per_atom": 8, "magnetic_order": "none"}, "notes_on_the_results": {"notes": ["VASP then ran DD-RSH-CAM on two of the defect's structures and on the perfect cell, with the atoms held. Those are the states that were stable in r²SCAN or might become so, and the hybrid hasn't tested any other charge. The valence-band top is the perfect cell's highest level, moved by r²SCAN's step from its k-point to the true top, and the gap of 7.8 eV is DD-RSH-CAM's by our DFT code. DD-RSH-CAM's share of exact exchange falls from 100% at short range to 34% at long range, which is the inverse of the crystal's electronic permittivity, and is half way between at 0.3 Å.", "As the Fermi level rises through the gap, the defect's charge goes from 0 to −1. (0/−1) lies 1.97 eV above the valence-band top and 5.78 eV below the conduction-band bottom. No positive state was found to be stable in the gap (but no starting structure put a second hole into the first one's distortion).", "Counting from the valence-band top, the study from r²SCAN's energies, in HSE06's gap of 5.5 eV, has (0/−1) at 1.20 eV. That puts (0/−1) 4.28 eV below HSE06's conduction-band bottom. That study's energy at a charge of 0 isn't plain r²SCAN's, whose self-interaction tends to spread a carrier. The trapped hole's energy is taken from its orbital, as calculated in the same structure without that carrier.", "At a charge of −1, it has 6 O at 2.85 Å and 3 F at 3.07 to 3.14 Å, where Ba had 6 O at 2.79 Å and 3 F at 2.92 Å. At a charge of 0, with one unpaired electron and 71% of the atoms' spin on one O, it has 6 O at 2.78 to 2.94 Å and 3 F at 2.94 to 3.19 Å, where Ba had 6 O at 2.79 Å and 3 F at 2.92 Å.", "At a charge of 0, DD-RSH-CAM leaves a force of 2.3 eV/Å, net of any in the perfect cell, on an atom, so that state might gain up to some tenths of an eV by relaxing. With self-interaction taken out, the study in r²SCAN traps a hole 1.20 eV from the valence-band top, at a charge of 0. Methods can differ by half an eV or more on such a carrier, even on one structure."]}, "run_times": {"this_property": ["Our DFT code, r²SCAN DFPT permittivity and Born charges with their ground state (7 atoms, 150 k-points, further k-points of its own for the field's response): 13 s on 4 vCPUs (AMD EPYC).", "Our DFT code, RPA@r²SCAN dielectric matrix at one q-point with its ground state (7 atoms, 2×2×2 k-mesh, 855 empty bands, 150 eV screening cutoff): 11 s on 4 vCPUs (AMD EPYC).", "Our DFT code, DD-RSH-CAM single point (7 atoms, 80 k-points): 15 s on 16 vCPUs (AMD EPYC).", "Our DFT code, DD-RSH-CAM's screened stand-in single point with band energies (7 atoms, 80 k-points, bands at 3 k-points): 29 s on 16 vCPUs (AMD EPYC).", "Our DFT code, r²SCAN single point (7 atoms, 150 k-points): 5 s on 4 vCPUs (Intel Xeon 6975P-C).", "Our DFT code, HSE06 single point with band energies (7 atoms, 80 k-points, bands at 3 k-points): 20 s on 16 vCPUs (AMD EPYC).", "Our DFT code, r²SCAN single point with band energies (7 atoms, 252 k-points, bands at 4 k-points): 7 s on 4 vCPUs (AMD EPYC).", "Our DFT code, r²SCAN DFPT Γ-point phonons, permittivity and Born charges with their ground state (7 atoms, 150 k-points, further k-points of its own for the field's response): 10 s on 16 vCPUs (AMD EPYC).", "pydefect, finite-size charge corrections, 16 runs: 2 to 7 s each on 4 vCPUs, summing to 51 s.", "Its runs, timed or not, include those on the perfect crystal, and the semilocal search for the defect's structures."]}}